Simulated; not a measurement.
{"series": "Core levels after a step on bare Pt(111): TiL₄ dissociates at its bond to L", "what_changes": "the ligand L", "about": "These values are gathered from the members' own records, and the series may have further members that aren't given here. A pair of members is compared in the methods that have both. The methods disagree on it if two put it in opposite orders, each by more than any stated margin, and it's otherwise too close to tell if one is within that margin. Signs are counted likewise. A percentage is null where the mean size is within the margin. Agreement between methods doesn't show that they're right.", "quantities": [{"quantity": "Ti 2p3/2 binding energy from the Fermi level, in eV", "methods_and_checks": ["Plane-wave PAW DFT in VASP 6.6.1, as the difference of total energies with and without a core hole, corrected on a surface for the hole's periodic images. Each functional takes the same structure, which r²SCAN+rVV10 in our DFT code relaxed, mostly from a learned potential's proposal. Each element's binding energies are tied to one measured line, so the functionals' agreement on their size shows little, and it's their changes between members that test them. The runs have a frozen core, and on our test molecules r²SCAN's 2p shifts of Al, Si, P and S were on average 6 to 7% larger than all-electron PySCF's, by up to 0.6 eV, and some metals' were off by as large a share or more. A small shift whose initial- and final-state parts nearly cancel can be off by a larger one. A member with unlike atoms of an element gives the sort that its note names. Unless the quantity names an element, that atom can be of another element from one member to the next, as the one that binds comes first. Outside metals each face has its own zero, its vacuum level, so a change of binding energy between faces includes that of their potentials, and spectra wouldn't show it as it stands. Members can differ in their site and coverage, and their own records have the known errors."], "members": [{"member": "Cl", "note": "2p3/2 of Ti in Cl3Ti, bonded to 3 Cl, and to 3 Pt of the surface; its own record has a doubt; its sort is unchecked against measurements. The runs have no spin, and for such a Ti cases with and without spin compare poorly.", "RPBE": 455.38, "PBEsol": 455.34}, {"member": "NMe₂", "note": "2p3/2 of Ti in C6H18N3Ti, bonded to 3 N, and to 3 Pt of the surface; its own record has a doubt; its sort is unchecked against measurements. The runs have no spin, and for such a Ti cases with and without spin compare poorly.", "RPBE": 454.92, "PBEsol": 454.86}]}, {"quantity": "shift from the substrate's own line, of a surface atom that the species has changed, in eV", "methods_and_checks": ["Plane-wave PAW DFT in VASP 6.6.1, as the difference of total energies with and without a core hole, corrected on a surface for the hole's periodic images. Each functional takes the same structure, which r²SCAN+rVV10 in our DFT code relaxed, mostly from a learned potential's proposal. Each element's binding energies are tied to one measured line, so the functionals' agreement on their size shows little, and it's their changes between members that test them. The runs have a frozen core, and on our test molecules r²SCAN's 2p shifts of Al, Si, P and S were on average 6 to 7% larger than all-electron PySCF's, by up to 0.6 eV, and some metals' were off by as large a share or more. A small shift whose initial- and final-state parts nearly cancel can be off by a larger one. A member with unlike atoms of an element gives the sort that its note names. Unless the quantity names an element, that atom can be of another element from one member to the next, as the one that binds comes first. Outside metals each face has its own zero, its vacuum level, so a change of binding energy between faces includes that of their potentials, and spectra wouldn't show it as it stands. Members can differ in their site and coverage, and their own records have the known errors."], "members": [{"member": "Cl", "note": "4f7/2 of surface Pt bonded to 9 Pt, and to Ti of the species; its own record has a doubt; its sort is unchecked against measurements", "r²SCAN": 0.56, "RPBE": 0.48, "PBEsol": 0.44}, {"member": "NMe₂", "note": "4f7/2 of surface Pt bonded to 9 Pt, and to N of the species; its own record has a doubt; its sort is unchecked against measurements", "r²SCAN": 0.15, "RPBE": 0.1, "PBEsol": 0.1}], "agreement": {"margin": 0.1, "all methods": {"on_each_member's_sign": {"agree": 1, "disagree": 0, "too_close_to_tell": 1}, "on_each_pair's_order": {"agree": 1, "disagree": 0}}, "RPBE against r²SCAN": {"on_each_member's_sign": {"agree": 1, "disagree": 0, "too_close_to_tell": 1}, "on_each_pair's_order": {"agree": 1, "disagree": 0}, "mean_difference": -0.065, "mean_absolute_difference_as_percent_of_the_mean_size": 18.3, "mean_absolute_difference_in_changes_between_members_as_percent_of_their_mean_size": 7.3}, "PBEsol against r²SCAN": {"on_each_member's_sign": {"agree": 1, "disagree": 0, "too_close_to_tell": 1}, "on_each_pair's_order": {"agree": 1, "disagree": 0}, "mean_difference": -0.085, "mean_absolute_difference_as_percent_of_the_mean_size": 23.9, "mean_absolute_difference_in_changes_between_members_as_percent_of_their_mean_size": 17.1}}}]}